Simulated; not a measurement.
{"formula": "Pd3Se2", "space_group": "C2/c", "property": "orbital make-up of the electronic states", "method": {"name": "r²SCAN, with Löwdin's projections of the states", "program": "our DFT code", "known_error": "In our tests on 61 crystals, our DFT code and VASP agreed within 0.05 eV on a centre and 1 point on a share nine times in ten, but another choice of orbitals often changes a share by 10 to 60% of itself, and typically moves a centre by 0.1 eV, or by 0.3 for an early metal's d and 0.7 for a metal's p."}, "notes": ["Our DFT code projects the states on free atoms' orbitals, made orthogonal by Löwdin's method, and our own script averages over energy, so counts and shares are approximate.", "A shell's centre is the mean energy of the middle 80% of its filled states, over all its element's atoms, and its marks are the means around their 10% and 90% points. Its count includes its share of the bonds, so a formally empty shell has one too.", "Energies are from the Fermi level, and states are counted down to −12 eV, or −17 for Se 4p. A shell may have gaps between its marks, so its centre is a mean and needn't be a level. Weight in a distant band can pull a mark far out, and the centre too.", "Densities of states are of both spins, and are converged to about 5%, except beside narrow peaks and in dips. Those at the Fermi level are averaged over about 0.1 eV, so beside a steep edge they take in its tail.", "The rest of the states lies in shells that aren't named, such as most elements' outer s, or in no orbital, as between the atoms. Most metals' empty p shells aren't projected on, so their neighbours' counts and shares take in part of that weight.", "These states are calculated without spin–orbit coupling, which would split Se 4p.", "The remaining notes are on the crystal's structure and ground state.", "The crystal's structure is within 0.1 Å of space group Ibam."], "caution": "The crystal's structure or ground state is in some doubt; see the notes after the results.", "values": {"filled_shells": {"Pd 4d": {"electrons_per_atom": 9.2, "centre_eV": -3.08, "lower_mark_eV": -5.5, "upper_mark_eV": -1.4}, "Se 4p": {"electrons_per_atom": 4.3, "centre_eV": -4.71, "lower_mark_eV": -6.6, "upper_mark_eV": -1.0}}, "states_at_the_fermi_level_per_eV_per_atom": 0.7, "mean_states_per_eV_per_atom_in_ranges_from_the_fermi_level": {"−1.5 to 0 eV": 0.61, "−0.3 to 0 eV": 0.52, "0 to 0.3 eV": 0.71, "0 to 1.5 eV": 0.53}, "shares_at_the_fermi_level_percent": {"Pd 4d": 52, "Se 4p": 40, "the rest": 8}, "states_at_the_fermi_level_per_eV_per_atom_of_its_element": {"Pd 4d": 0.6, "Se 4p": 0.7}}, "structure": {"cell": {"a": 11.823, "b": 6.296, "c": 5.239, "beta": 116.13}, "sites": [["Pd", "4e", 0, 0.0042, 0.25], ["Pd", "8f", 0.1155, 0.3752, 0.111], ["Se", "8f", 0.1485, 0.2394, 0.6514]], "relaxed_in": "r²SCAN", "starting_structure": "a calculated one from the Alexandria database"}, "ground_state": {"method": "r²SCAN", "program": "our DFT code", "energy_above_hull_meV_per_atom": 83, "magnetic_order": "none"}, "notes_on_the_results": {"notes": ["Within 1.5 eV of the Fermi level the density of states, per eV and atom and averaged over about 0.1 eV, is highest (0.99) at the lower end of that range. Within 1.5 eV of the Fermi level it is lowest (0.018) at the upper end of that range.", "The remaining notes are on the crystal's structure and ground state.", "Another structure of this formula, one built by analogy with a form of Ni₃Se₂, in space group R32, lies 67 meV per atom below the crystal."]}, "run_times": {"this_property": ["Our DFT code, r²SCAN single point with density of states (10 atoms, 392 k-points, 2,366-point k-mesh for the density of states): 48 s on 16 vCPUs (AMD EPYC)."]}}